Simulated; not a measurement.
{"formula": "Cu3VTeS3", "space_group": "R3m", "property": "Seebeck coefficient against doping and temperature", "of": {"carriers": "electrons"}, "method": {"name": "Boltzmann equation at a constant relaxation time, on HSE06's bands with spin–orbit coupling", "program": "The DFT code and BoltzTraP2 26.3.1", "known_error": "In our tests on 16 doped crystals with gaps under 1 eV in r²SCAN, it missed 66 measured coefficients by 20 μV/K in the median, and nine in ten by under 70. Our tests had bands that were fitted to HSE06's levels at fewer k-points."}, "notes": ["Each mass is that of one parabolic band with as many electrons and the same conductivity or Seebeck coefficient.", "The values without an axis are for grains of all orientations side by side.", "While one sign of carrier conducts, the coefficient depends on how the relaxation time changes with energy, and not on its length. The second set of values has scattering in proportion to the density of states, which in doped crystals missed measurements by more, nearly always falling short, and sometimes had the wrong sign.", "Doping only moves the Fermi level in the static crystal's bands, which is crude at 10²¹ per cm³. Phonon drag and polarons are left out, and whether the crystal can be so doped or so heated isn't calculated.", "The remaining notes are on the crystal's structure and ground state.", "r²SCAN puts Cu's and Ag's filled d levels too high, so such a compound's gap is typically 0.6 to 1.1 eV too narrow, and can close."], "caution": "Some of these results are doubtful; see the notes after them.", "structure": {"cell": {"a": 7.944, "c": 9.149}, "sites": [["Cu", "9b", 0.1622, 0.8378, 0], ["V", "3a", 0, 0, 0.1691], ["Te", "3a", 0, 0, 0.448], ["S", "9b", 0.1829, 0.8171, 0.7537]], "relaxed_in": "r²SCAN", "starting_structure": "a calculated one, made by putting other elements into a structure from the Materials Project or the Crystallography Open Database and relaxing it with the learned potential PET-OMat"}, "values": {"net_doping_per_cm3": [1e+18, 1e+19, 1e+20, 1e+21], "seebeck_coefficient_microvolt_per_K": {"300 K": [-699, -501, -307, -135], "600 K": [-791, -593, -395, -203], "900 K": [-836, -642, -444, -248]}, "seebeck_coefficient_with_scattering_by_density_of_states_microvolt_per_K": {"300 K": [-622, -424, -230, -65], "600 K": [-725, -527, -330, -144], "900 K": [-701, -589, -392, -201]}, "seebeck_coefficient_by_axis_microvolt_per_K": {"a": {"300 K": [-698, -500, -306, -133], "600 K": [-790, -592, -394, -203], "900 K": [-835, -641, -443, -248]}, "c": {"300 K": [-700, -502, -308, -137], "600 K": [-792, -594, -396, -204], "900 K": [-836, -642, -444, -249]}}, "conductivity_over_relaxation_time_1e18_per_ohm_m_s": {"300 K": [0.012, 0.12, 1.2, 11], "600 K": [0.0082, 0.082, 0.81, 7.3], "900 K": [0.006, 0.06, 0.6, 5.6]}, "conductivity_over_relaxation_time_by_axis_1e18_per_ohm_m_s": {"a": {"300 K": [0.011, 0.11, 1.1, 9.7], "600 K": [0.0075, 0.075, 0.74, 6.6], "900 K": [0.0055, 0.055, 0.54, 5.1]}, "c": {"300 K": [0.015, 0.14, 1.4, 12], "600 K": [0.0096, 0.096, 0.95, 8.6], "900 K": [0.0071, 0.071, 0.7, 6.6]}}, "undoped_seebeck_coefficient_microvolt_per_K": {"900 K": 637}, "undoped_seebeck_coefficient_with_scattering_by_density_of_states_microvolt_per_K": {"900 K": 841}, "undoped_seebeck_coefficient_by_axis_microvolt_per_K": {"a": {"900 K": 664}, "c": {"900 K": 587}}, "undoped_conductivity_over_relaxation_time_1e18_per_ohm_m_s": {"900 K": 0.00076}, "undoped_conductivity_over_relaxation_time_by_axis_1e18_per_ohm_m_s": {"a": {"900 K": 0.00074}, "c": {"900 K": 0.00078}}, "undoped_carriers_of_each_sign_per_cm3": {"900 K": 1.9e+16}, "fermi_level_above_the_conduction_band_bottom_eV": {"300 K": [-0.14, -0.08, -0.02, 0.06], "600 K": [-0.36, -0.24, -0.12, 0.01], "900 K": [-0.6, -0.42, -0.24, -0.06]}, "conductivity_mass_in_electron_masses": {"300 K": [2.3, 2.3, 2.3, 2.7], "600 K": [3.4, 3.4, 3.5, 3.9], "900 K": [4.7, 4.7, 4.7, 5.1]}, "seebeck_mass_in_electron_masses": {"300 K": [4.9, 4.9, 5.0, 5.2], "600 K": [5.0, 5.0, 5.0, 4.9], "900 K": [4.9, 4.9, 4.9, 4.8]}, "highest_power_factor_over_relaxation_time_1e10_W_per_m_K2_s": {"300 K": 20, "600 K": 30, "900 K": 34}, "doping_at_that_power_factor_per_cm3": {"300 K": 7e+20, "600 K": 1e+21, "900 K": 1e+21}, "seebeck_coefficient_at_that_power_factor_microvolt_per_K": {"300 K": -155, "600 K": -203, "900 K": -248}, "gap_of_these_bands_eV": 1.56}, "ground_state": {"method": "r²SCAN", "program": "dft", "energy_above_hull_meV_per_atom": 0, "magnetic_order": "none"}, "notes_on_the_results": {"notes": ["HSE06's levels were calculated at every k-point. A rough fit to them, from r²SCAN's bands, served only to choose the first of those k-points.", "The bands have a gap of 1.56 eV, against a gap of 0.88 eV in r²SCAN with spin–orbit coupling.", "Within 0.3 eV of their bottom, the conduction bands have minima at the zone-boundary point k = (0.5, 0, 0.5) (3 valleys), at the zone-boundary point k = (0.5, 0.5, 0) (3 valleys, 0.05 eV higher), at a point near k = (0, 0, 0.67) (2 valleys, in one spin–orbit branch, 0.12 eV higher), at Γ (one valley, 0.14 eV higher) and further off at other points. Here k is in the reciprocal axes of the conventional cell. Valleys with a barrier of under 15 meV between them count as one. Where the coupling parts the spins, a valley that is named for a point may lie beside it. Where two bands cross, the interpolation can make the crossing look like a valley.", "The sums count the calculated bands' states within 1.2 eV of the band edges, with BoltzTraP2's limit on the Fermi function's argument (fd._FD_XMAX) set to 60. For the second set, our script finds the mean squared velocity at each energy in bins of 0.005 meV, on up to eight randomly shifted k-meshes.", "BoltzTraP2 interpolated the bands from 138 k-points that symmetry leaves distinct, and misses further points near the edges by about 1 meV. As a check, the sums were repeated with those further points in the interpolation, with other random shifts. That changes the given tables of Seebeck coefficients and conductivities by 2% or less, with a coefficient's size taken as at least 86 μV/K and at most 500.", "At 900 K and light doping, the undoped crystal's own electrons and holes shrink the second set's values. Those values then hang on the gap.", "The undoped values hang on the gap, and the coefficient above all on the assumption that electrons and holes have the same relaxation time. At 900 K they hold only for a perfect crystal, since a real one's defects can outnumber so few carriers. At 300 and 600 K so few carriers cross the gap that they aren't given.", "The highest power factor is sought among the dopings of 10¹⁷ to 10²¹ per cm³ that give the coefficient the carriers' own sign, and leave the Fermi level within 0.5 eV of the gap. At 600 and 900 K it is still rising at one of those limits."]}, "run_times": {"this_property": ["r²SCAN+SOC single point with band energies, 4 runs (8 atoms, 112 k-points): from 10 s (bands at 9 k-points) to 27 s (bands at 117 k-points) on 16 vCPUs (AMD EPYC), summing to 63 s.", "r²SCAN+SOC single point with band energies, 2 runs (8 atoms, 112 k-points): 27 s (bands at 3 k-points) and 28 s (bands at 6 k-points) on 4 vCPUs (Intel Xeon).", "Gaussian-process model of a hybrid's correction to the bands, 4 runs: 1 to 2 s each on 4 vCPUs (AMD EPYC), summing to 5 s.", "HSE06+SOC single point with band energies, 3 runs (8 atoms, 3×3×3 k-mesh, light settings): from 98 s (bands at 13 k-points) to 2.6 min (bands at 18 k-points) on 16 vCPUs, summing to 6.7 min.", "HSE06+SOC single point with band energies, 3 runs (8 atoms, 3×3×3 k-mesh, light settings): from 1.9 min (bands at 3 k-points) to 17 min (bands at 96 k-points) on 16 vCPUs (Intel Xeon), summing to 34 min.", "BoltzTraP2, band interpolation and Boltzmann transport, 2 runs (8 atoms, 16 bands): 25 s (138 irreducible k-points) and 31 s (174 irreducible k-points) on 4 vCPUs (AMD EPYC).", "BoltzTraP2, band interpolation and search for valleys (8 atoms, 16 bands, 138 irreducible k-points): 3 s on 4 vCPUs (AMD EPYC).", "Together these used 11 vCPU-hours."]}}